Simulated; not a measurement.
{"formula": "AcCoRhO6", "space_group": "P312", "property": "relaxed structure and formation energy", "method": {"name": "r²SCAN+U (U = 2.3 eV on Co)", "program": "dft", "known_error": "On oxides and halides with a U in our tests, it missed measured formation enthalpies by 0.03 eV per atom and volumes by 1% on average."}, "notes": ["A learned potential took the relaxation's first steps, and DFT finished it. No distortion of lower symmetry was looked for, except any that an order of spins or orbitals brings, so the crystal may be unstable against one.", "The values with spin–orbit coupling rest on a further run, with no atom moved and the spins started along c. All the others leave it out.", "The hull is built from a list of measured and predicted phases of these elements, in the same method. Most of those were relaxed by a learned potential and then loosely by DFT, which in a few left the potential's cell as it was.", "The energies of the metals with a U, and of O₂, F₂ and Cl₂, each have a shift that is fitted to measured formation enthalpies.", "Through its 6 O, Co shares edges with 3 Rh, and corners with 6 Ac. Through its 6 O, Rh shares edges with 3 Co, and corners with 6 Ac. Through its 6 O, Ac shares corners with 6 Co and 6 Rh.", "The formation energy is relative to Co's fitted energy, fcc Rh, fcc Ac and O₂'s fitted energy.", "Our list of phases has no other structure of this formula, so none was compared.", "Actinium has no stable isotope, so this crystal is radioactive.", "Its gap is called direct or indirect in the zone of the magnetic cell, which is twice as large as the crystal's primitive cell and folds its bands.", "The magnetic orders were compared without spin–orbit coupling, which is strong on Rh, and can change which is lowest.", "r²SCAN+U can choose the wrong magnetic order, or give one to a crystal that really has none."], "caution": "Some of these results are doubtful; see the notes after them.", "structure": {"cell": {"a": 5.053, "c": 5.357}, "sites": [["Co", "1a", 0, 0, 0], ["Rh", "1c", "1/3", "2/3", 0], ["Ac", "1f", "2/3", "1/3", 0.5], ["O", "6l", 0.0412, 0.3262, 0.8021]], "relaxed_in": "r²SCAN+U (U = 2.3 eV on Co)", "before_relaxation": {"source": "a calculated one from the Alexandria database", "space_group": "P312", "cell": {"a": 5.12, "c": 5.324}, "sites": [["Co", "1a", 0, 0, 0], ["Rh", "1c", "1/3", "2/3", 0], ["Ac", "1f", "2/3", "1/3", 0.5], ["O", "6l", 0.0406, 0.3221, 0.7985]]}}, "values": {"formation_energy_eV_per_atom": -1.718, "energy_above_hull_meV_per_atom": 73, "band_gap_eV": 0.11, "gap_is_direct": false, "least_direct_gap_eV": 0.39, "density_g_per_cm3": 6.8, "volume_Å3_per_atom": 13.16, "magnetic_order": "antiferromagnetic", "kind_of_order_is_decided_in_this_method": true, "net_moment_μB_per_formula_unit": 0.0, "formation_energy_with_spin_orbit_eV_per_atom": -1.719, "band_gap_with_spin_orbit_eV": 0.06, "dimensions_of_bonding": 3, "is_polar": false, "nearest_neighbours_Å": {"Co–O": 1.88, "Rh–O": 1.93, "Ac–O": 2.5}, "neighbours": {"Co": "6 O at 1.88 Å [CoO₆ octahedron, angles 81 to 97°]", "Rh": "6 O at 1.93 Å [RhO₆ octahedron, angles 79 to 97°]", "Ac": "6 O at 2.50 Å [AcO₆ octahedron, angles 83 to 98°]", "O": "1 Co at 1.88 Å, 1 Rh at 1.93 Å (Co–O–Rh 100°) and 1 Ac at 2.50 Å"}, "shortest_distances_of_other_pairs_Å": {"Co–Rh": 2.92, "Co–Ac": 3.96, "Rh–Ac": 3.96}, "lowest_mixture_of_other_formulas": [{"formula": "Ac4Rh6O19", "space_group": "I23", "share_of_atoms": 0.537, "formation_energy_eV_per_atom": -2.034, "structure_is_from": "Alexandria"}, {"formula": "AcCoO3", "space_group": "C2/c", "share_of_atoms": 0.185, "formation_energy_eV_per_atom": -2.548, "structure_is_by_analogy": true}, {"formula": "Co3O4", "space_group": "Fd-3m", "share_of_atoms": 0.173, "formation_energy_eV_per_atom": -1.309, "structure_is_from": "the Materials Project"}, {"formula": "O2", "share_of_atoms": 0.105}], "energy_above_that_mixture_meV_per_atom": 73}, "notes_on_the_results": {"notes": ["Occupations of the d shells' natural orbitals, out of 1 for each spin, with U = 2.3 eV on Co: Co, majority 0.99 × 3, 0.35 × 2 and minority 0.95, 0.91 × 2, 0.37 × 2.", "The crystal has moments on Rh, which has no U, and in our tests on such compounds so narrow a gap in r²SCAN+U was typically a seventh of HSE06's."]}, "run_times": {"relaxation_and_ground_state": ["The learned potential PET-OMat, first guess at the structure, which DFT may not use (9 atoms): 8 s on 4 vCPUs (AMD EPYC).", "r²SCAN+U single point, 17 runs: from 20 s (9 atoms, 294 k-points, light settings) to 6.2 min (18 atoms, 147 k-points, spin-polarised, light settings) on 4 vCPUs (Intel Xeon), summing to 32 min.", "r²SCAN+U single point, 12 runs (spin-polarised): from 37 s (18 atoms, 147 k-points, light settings) to 5.0 min (36 atoms, 96 k-points, light settings) on 16 vCPUs (Intel Xeon), summing to 18 min.", "r²SCAN+U relaxation, 7 runs (spin-polarised): from 96 s (9 atoms, 300 k-points, 2 steps) to 4.0 min (18 atoms, 75 k-points, 6 steps) on 16 vCPUs (Intel Xeon), summing to 17 min.", "r²SCAN+U search for the lowest filling of the orbitals (9 atoms, 3×3×3 k-mesh, spin-polarised, light settings): 3.4 min on 4 vCPUs (Intel Xeon).", "r²SCAN+U single point with band energies, 3 runs (18 atoms, 500 k-points, spin-polarised): from 55 s (bands at 27 k-points) to 1.8 min (bands at 87 k-points) on 16 vCPUs (Intel Xeon), summing to 4.3 min.", "r²SCAN+U single point with band energies (18 atoms, 75 k-points, bands at 11 k-points, spin-polarised): 61 s on 4 vCPUs (Intel Xeon).", "r²SCAN+U+SOC single point with band energies (18 atoms, 75 k-points, bands at 11 k-points): 4.7 min on 16 vCPUs (Intel Xeon).", "Together these used 14 vCPU-hours."]}}